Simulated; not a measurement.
{"series": "Guests in place of Ir at the Σ3 (112)[1-10] symmetric tilt boundary of IrAl (CsCl type)", "what_changes": "the guest", "about": "These values are gathered from the members' own records, and the series may have further members that aren't given here. A pair of members is compared in the methods that have both. The methods disagree on it if two put it in opposite orders, each by more than any stated margin, and it's otherwise too close to tell if one is within that margin. Signs are counted likewise. A percentage is null where the mean size is within the margin. Agreement between methods doesn't show that they're right.", "quantities": [{"quantity": "segregation energy, in eV: the guest's lowest form at the boundary less its lowest in the bulk, so negative where it's bound", "methods_and_checks": [{"for": ["Mg in place of Ir", "Al in place of Ir", "Si in place of Ir", "P in place of Ir", "Ti in place of Ir", "Ni in place of Ir", "Cu in place of Ir", "Zn in place of Ir", "Ru in place of Ir", "Sn in place of Ir", "Ta in place of Ir"], "about": "r²SCAN relaxations, from a learned potential's search, with the other methods as single points on those structures, scaled to their own lattices. They're at 0 K, with one guest in a small periodic cell. A guest is kept to its named sort of site, in the bulk too, though it may prefer another. In our tests on 6 cases in conducting compounds, twice the area moved the lowest segregation energy by 0.03 eV on average (3% of the mean size, and at most 0.05 eV), and the change in the work of separation by 0.02 eV on average (2% of the mean size, and at most 0.03 eV). Harder searches on other potentials found a form over 0.05 eV lower, in the bulk or at the boundary, in 1 of 20 random cases, and on the faces in 1 of 20. The wider cells were of NiAl, RuAl and TiN, the searches were in those, ZrN and TaN, and neither had a silicide or an antisite. Too few measurements could be compared to pass or fail our segregation energies in conducting compounds. Against the only one, a loosely measured free energy in NiAl, r²SCAN bound the guest too strongly, by 438% of the measured size."}, {"for": ["S in place of Ir", "Cl in place of Ir", "Mo in place of Ir", "Ag in place of Ir", "W in place of Ir"], "about": "r²SCAN relaxations, from a learned potential's search, with the other methods as single points on those structures, scaled to their own lattices. They're at 0 K, with one guest in a small periodic cell. A guest is kept to its named sort of site, in the bulk too, though it may prefer another. In our tests on 6 cases in conducting compounds, twice the area moved the lowest segregation energy by 0.03 eV on average (3% of the mean size, and at most 0.05 eV), and the change in the work of separation by 0.02 eV on average (2% of the mean size, and at most 0.03 eV). Harder searches on other potentials found a form over 0.05 eV lower, in the bulk or at the boundary, in 1 of 20 random cases, and on the faces in 1 of 20. The wider cells were of NiAl, RuAl and TiN, the searches were in those, ZrN and TaN, and neither had a silicide or an antisite. The perfect crystal's energy, from which a segregation energy counts, is corrected to a cell of 432 sites, by r²SCAN's change there, in every method. Too few measurements could be compared to pass or fail our segregation energies in conducting compounds. Against the only one, a loosely measured free energy in NiAl, r²SCAN bound the guest too strongly, by 438% of the measured size."}, {"for": ["Mn in place of Ir", "Co in place of Ir"], "about": "r²SCAN relaxations, from a learned potential's search, with the other methods as single points on those structures, scaled to their own lattices. They're at 0 K, with one guest in a small periodic cell. A guest is kept to its named sort of site, in the bulk too, though it may prefer another. In our tests on 6 cases in conducting compounds, twice the area moved the lowest segregation energy by 0.03 eV on average (3% of the mean size, and at most 0.05 eV), and the change in the work of separation by 0.02 eV on average (2% of the mean size, and at most 0.03 eV). Harder searches on other potentials found a form over 0.05 eV lower, in the bulk or at the boundary, in 1 of 20 random cases, and on the faces in 1 of 20. The wider cells were of NiAl, RuAl and TiN, the searches were in those, ZrN and TaN, and neither had a silicide or an antisite. Too few measurements could be compared to pass or fail our segregation energies in conducting compounds. Against the only one, a loosely measured free energy in NiAl, r²SCAN bound the guest too strongly, by 438% of the measured size."}], "members": [{"member": "Mg in place of Ir", "r²SCAN": -0.89, "PBEsol": -0.83, "RPBE": -0.81}, {"member": "Al in place of Ir", "r²SCAN": -1.13, "PBEsol": -1.08, "RPBE": -1.04}, {"member": "Si in place of Ir", "r²SCAN": -1.14, "PBEsol": -1.03, "RPBE": -0.99}, {"member": "P in place of Ir", "r²SCAN": -1.06, "PBEsol": -0.93, "RPBE": -0.92}, {"member": "S in place of Ir", "r²SCAN": -1.17, "PBEsol": -1.0, "RPBE": -0.97}, {"member": "Cl in place of Ir", "r²SCAN": -1.3, "PBEsol": -1.09, "RPBE": -1.09}, {"member": "Ti in place of Ir", "r²SCAN": -0.5, "PBEsol": -0.52, "RPBE": -0.5}, {"member": "Mn in place of Ir", "r²SCAN": 0.08}, {"member": "Co in place of Ir", "r²SCAN": -0.06, "PBEsol": 0.01, "RPBE": -0.01}, {"member": "Ni in place of Ir", "r²SCAN": -0.32, "PBEsol": -0.3}, {"member": "Cu in place of Ir", "r²SCAN": -0.54, "PBEsol": -0.48, "RPBE": -0.47}, {"member": "Zn in place of Ir", "r²SCAN": -0.87, "PBEsol": -0.81, "RPBE": -0.8}, {"member": "Mo in place of Ir", "r²SCAN": 0.15, "PBEsol": 0.13, "RPBE": 0.14}, {"member": "Ru in place of Ir", "r²SCAN": 0.17, "PBEsol": 0.17, "RPBE": 0.17}, {"member": "Ag in place of Ir", "r²SCAN": -0.76, "PBEsol": -0.67, "RPBE": -0.64}, {"member": "Sn in place of Ir", "r²SCAN": -1.61, "PBEsol": -1.48, "RPBE": -1.44}, {"member": "Ta in place of Ir", "r²SCAN": -1.06, "PBEsol": -1.08, "RPBE": -1.04}, {"member": "W in place of Ir", "r²SCAN": -0.13, "PBEsol": -0.14, "RPBE": -0.12}]}, {"quantity": "change in the ideal work of separation, in eV for each guest, when the boundary is parted into two free faces, with the guest in its lowest form on or just under either face", "methods_and_checks": [{"for": ["Mg in place of Ir", "Al in place of Ir", "Si in place of Ir", "P in place of Ir", "S in place of Ir", "Cl in place of Ir", "Ti in place of Ir", "Ni in place of Ir", "Cu in place of Ir", "Zn in place of Ir", "Mo in place of Ir", "Ru in place of Ir", "Ag in place of Ir", "Sn in place of Ir", "Ta in place of Ir", "W in place of Ir"], "about": "r²SCAN relaxations, from a learned potential's search, with the other methods as single points on those structures, scaled to their own lattices. They're at 0 K, with one guest in a small periodic cell. A guest is kept to its named sort of site, in the bulk too, though it may prefer another. In our tests on 6 cases in conducting compounds, twice the area moved the lowest segregation energy by 0.03 eV on average (3% of the mean size, and at most 0.05 eV), and the change in the work of separation by 0.02 eV on average (2% of the mean size, and at most 0.03 eV). Harder searches on other potentials found a form over 0.05 eV lower, in the bulk or at the boundary, in 1 of 20 random cases, and on the faces in 1 of 20. The wider cells were of NiAl, RuAl and TiN, the searches were in those, ZrN and TaN, and neither had a silicide or an antisite. Too few measurements could be compared to pass or fail our changes to cohesion in conducting compounds. r²SCAN had the right sign for 0 of 2 guests that mechanical tests find to strengthen NiAl's boundaries, or for 2 of 2 with the guest left where the cut finds it. No other compound was checked."}, {"for": ["Mn in place of Ir", "Co in place of Ir"], "about": "r²SCAN relaxations, from a learned potential's search, with the other methods as single points on those structures, scaled to their own lattices. They're at 0 K, with one guest in a small periodic cell. A guest is kept to its named sort of site, in the bulk too, though it may prefer another. In our tests on 6 cases in conducting compounds, twice the area moved the lowest segregation energy by 0.03 eV on average (3% of the mean size, and at most 0.05 eV), and the change in the work of separation by 0.02 eV on average (2% of the mean size, and at most 0.03 eV). Harder searches on other potentials found a form over 0.05 eV lower, in the bulk or at the boundary, in 1 of 20 random cases, and on the faces in 1 of 20. The wider cells were of NiAl, RuAl and TiN, the searches were in those, ZrN and TaN, and neither had a silicide or an antisite. Too few measurements could be compared to pass or fail our changes to cohesion in conducting compounds. r²SCAN had the right sign for 0 of 2 guests that mechanical tests find to strengthen NiAl's boundaries, or for 2 of 2 with the guest left where the cut finds it. No other compound was checked."}], "members": [{"member": "Mg in place of Ir", "r²SCAN": -2.07, "PBEsol": -2.2, "RPBE": -1.79}, {"member": "Al in place of Ir", "r²SCAN": -2.22, "PBEsol": -2.25, "RPBE": -1.87}, {"member": "Si in place of Ir", "r²SCAN": -3.45, "PBEsol": -3.24, "RPBE": -2.9}, {"member": "P in place of Ir", "r²SCAN": -4.03, "PBEsol": -3.72, "RPBE": -3.41}, {"member": "S in place of Ir", "r²SCAN": -3.69, "PBEsol": -3.42, "RPBE": -3.24}, {"member": "Cl in place of Ir", "r²SCAN": -5.45, "PBEsol": -4.95, "RPBE": -5.12}, {"member": "Ti in place of Ir", "r²SCAN": -1.63, "PBEsol": -1.8, "RPBE": -1.46}, {"member": "Mn in place of Ir", "r²SCAN": -1.34}, {"member": "Co in place of Ir", "r²SCAN": 0.44}, {"member": "Ni in place of Ir", "r²SCAN": -0.22, "PBEsol": -0.3, "RPBE": -0.21}, {"member": "Cu in place of Ir", "r²SCAN": -0.41, "PBEsol": -0.52, "RPBE": -0.42}, {"member": "Zn in place of Ir", "r²SCAN": -1.56, "PBEsol": -1.62, "RPBE": -1.48}, {"member": "Mo in place of Ir", "r²SCAN": 0.64, "PBEsol": 0.74, "RPBE": 0.74}, {"member": "Ru in place of Ir", "r²SCAN": 0.39, "PBEsol": 0.37, "RPBE": 0.33}, {"member": "Ag in place of Ir", "r²SCAN": -1.26, "PBEsol": -1.16, "RPBE": -1.28}, {"member": "Sn in place of Ir", "r²SCAN": -4.74, "PBEsol": -4.51, "RPBE": -4.25}, {"member": "Ta in place of Ir", "r²SCAN": -0.55, "PBEsol": -0.5, "RPBE": -0.41}, {"member": "W in place of Ir", "r²SCAN": 0.44, "PBEsol": 0.4, "RPBE": 0.43}]}]}